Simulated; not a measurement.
{"formula": "Zn2Co3O8", "space_group": "P6_3mc", "property": "refractive index and optical absorption", "method": {"name": "r²SCAN+U by independent particles, moved to HSE06's gap, without excitons, local fields, phonons or spin–orbit coupling", "program": "dft", "known_error": "We have no test on magnets, and in our tests on 54 other crystals with direct gaps over 1.2 eV, it missed the refractive index measured below the gap by 3% on average."}, "notes": ["In a magnet one shift for all transitions is crude, and those within an ion's own shell, which colour many such crystals, are missing.", "The onsets share the error of HSE06's gap. In our tests on 44 magnetic insulators of 3d metals, HSE06 missed the measured gap, mostly an edge of absorption, by 0.7 eV on average, and was usually too wide.", "The remaining notes are on the crystal's structure and ground state.", "In our tests on oxides, the gap in r²SCAN with a U missed measured ones by 0.5 eV on average, and was about as often too wide as too narrow.", "r²SCAN+U can choose the wrong magnetic order, or give one to a crystal that really has none."], "caution": "Some of these results are doubtful; see the notes after them.", "structure": {"cell": {"a": 5.644, "c": 9.217}, "sites": [["Zn", "2b", "1/3", "2/3", 0], ["Zn", "2b", "1/3", "2/3", 0.3957], ["Co", "6c", 0.1639, 0.8361, 0.6812], ["O", "2a", 0, 0, 0.0746], ["O", "2b", "1/3", "2/3", 0.7886], ["O", "6c", 0.1569, 0.8431, 0.2805], ["O", "6c", 0.4815, 0.5185, 0.5659]], "relaxed_in": "r²SCAN+U (U = 2.3 eV on Co)", "starting_structure": "a calculated one from the Materials Project"}, "values": {"refractive_index_at_long_wavelengths": 2.76, "electronic_permittivity": 7.62, "refractive_index_at_589_nm": 3.31, "refractive_index_at_589_nm_by_polarisation": {"across c": 3.49, "along c": 2.91}, "birefringence_at_long_wavelengths": 0.338, "birefringence_at_589_nm": 0.616, "abbe_number": null, "onset_of_direct_absorption_at_1_per_μm_eV": 2.36, "onset_above_band_gap_eV": 0.04, "onset_of_direct_absorption_at_10_per_μm_eV": 2.37, "direct_absorption_at_589_nm_per_μm": 0, "efficiency_of_an_ideal_solar_cell_0.5_μm_thick_by_direct_absorption_percent": 15.1}, "ground_state": {"method": "r²SCAN+U", "program": "dft", "energy_above_hull_meV_per_atom": 112, "magnetic_order": "antiferromagnetic"}, "notes_on_the_results": {"notes": ["Every transition is moved up by 0.97 eV, which makes the least direct gap 2.36 eV, as in HSE06. The band gap in HSE06 is 2.32 eV, and without phonons nothing is absorbed between the two.", "The transition across r²SCAN+U's least direct gap is weak: its Kane energy 2|p|²/m is 0.11 eV, as a mean over polarisations (0.13 across c and 0.07 along c). That is summed over the 2 transitions within about 0.03 eV of the lowest. The first transition at that point whose mean Kane energy is 1 eV or more lies 1.64 eV higher. But absorption is strong just above that gap, so the transition across the least direct gap doesn't describe the edge.", "Up to 9 eV, the mean ε₂, smoothed by 0.1 eV, has peaks of 7.2 at 2.5 eV and 11 at 4.0 eV.", "The mean index rises by 0.2054 from 656 to 486 nm, for an Abbe number of 11.3, which doesn't count, since the crystal absorbs at or near those wavelengths.", "Sunlight (AM1.5G) offers 8.6 mA/cm² above the band gap of 2.32 eV, of which a film 500 nm thick on a mirror, with no reflection at its front, absorbs 8.1. With only the radiative loss of a perfect absorber with that gap, a film's efficiency would be 15.1%.", "The order of its spins splits polarisations that the given structure makes alike, so the spread of the onsets is unsure, and the birefringence may owe something to that order.", "The remaining notes are on the crystal's structure and ground state.", "The crystal's relaxation began in space group P1 with 26 atoms in the primitive cell, and ended within 0.03 Å of the higher symmetry of space group P6_3mc.", "Learned potentials relaxed some other structures of this formula and put them higher, and DFT didn't calculate them, so one may still be lower."]}, "run_times": {"this_property": ["HSE06 single point with band energies (52 atoms, 16 k-points, bands at 7 k-points, spin-polarised): 5.9 min on 32 vCPUs (Intel Xeon).", "r²SCAN+U single point with independent-particle optics, 2 runs (52 atoms, 96 k-points, spin-polarised): 30 min (1 k-point for the optics, 122 empty bands) and 4.4 h (185 empty bands, k·p interpolation between the k-points) on 16 vCPUs (Intel Xeon).", "Together these used 82 vCPU-hours."]}}